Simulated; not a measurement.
{"series": "Core levels after adsorption of water and the alcohols, ROH, on fluorinated monoclinic HfO₂(001), with 7.6 bridging F per nm²", "what_changes": "the group R", "about": "These values are gathered from the members' own records, and the series may have further members that aren't given here. A pair of members is compared in the methods that have both. The methods disagree on it if two put it in opposite orders, each by more than any stated margin, and it's otherwise too close to tell if one is within that margin. Signs are counted likewise. A percentage is null where the mean size is within the margin. Agreement between methods doesn't show that they're right.", "quantities": [{"quantity": "O 1s binding energy from the clean face's vacuum level, in eV", "methods_and_checks": ["Plane-wave PAW DFT in VASP 6.6.1, as the difference of total energies with and without a core hole, corrected on a surface for the hole's periodic images. Each functional takes the same structure, which r²SCAN+rVV10 in our DFT code relaxed, mostly from a learned potential's proposal. Each element's binding energies are tied to one measured line, so the functionals' agreement on their size shows little, and it's their changes between members that test them. The runs have a frozen core, and on our test molecules r²SCAN's 2p shifts of Al, Si, P and S were on average 6 to 7% larger than all-electron PySCF's, by up to 0.6 eV, and some metals' were off by as large a share or more. A small shift whose initial- and final-state parts nearly cancel can be off by a larger one. A member with unlike atoms of an element gives the sort that its note names. Unless the quantity names an element, that atom can be of another element from one member to the next, as the one that binds comes first. Outside metals each face has its own zero, its vacuum level, so a change of binding energy between faces includes that of their potentials, and spectra wouldn't show it as it stands. Members can differ in their site and coverage, and their own records have the known errors."], "members": [{"member": "H2O", "note": "1s of O in H2O, bonded to 2 H, and to Hf of the surface; its sort is unchecked against measurements", "r²SCAN": 540.05, "HSE06": 540.09, "PBEsol": 539.93}, {"member": "MeOH", "note": "1s of O in MeOH, bonded to H and C, and to Hf of the surface; its sort is unchecked against measurements", "r²SCAN": 539.39, "HSE06": 539.43, "PBEsol": 539.38}, {"member": "EtOH", "note": "1s of O in EtOH, bonded to H and C, and to Hf of the surface; its sort is unchecked against measurements", "r²SCAN": 539.13, "HSE06": 539.17, "PBEsol": 539.11}, {"member": "iPrOH", "note": "1s of O in iPrOH, bonded to H and C, and to Hf of the surface; its sort is unchecked against measurements", "r²SCAN": 538.87, "HSE06": 538.91, "PBEsol": 538.86}], "agreement": {"margin": 0.1, "all methods": {"on_each_member's_sign": {"agree": 4, "disagree": 0}, "on_each_pair's_order": {"agree": 6, "disagree": 0}}, "HSE06 against r²SCAN": {"on_each_member's_sign": {"agree": 4, "disagree": 0}, "on_each_pair's_order": {"agree": 6, "disagree": 0}, "mean_difference": 0.04, "mean_absolute_difference_as_percent_of_the_mean_size": 0.0, "mean_absolute_difference_in_changes_between_members_as_percent_of_their_mean_size": 0.0}, "PBEsol against r²SCAN": {"on_each_member's_sign": {"agree": 4, "disagree": 0}, "on_each_pair's_order": {"agree": 6, "disagree": 0}, "mean_difference": -0.04, "mean_absolute_difference_as_percent_of_the_mean_size": 0.0, "mean_absolute_difference_in_changes_between_members_as_percent_of_their_mean_size": 8.9}}}, {"quantity": "shift of the named atom's line from the free molecule's, in eV", "methods_and_checks": ["Plane-wave PAW DFT in VASP 6.6.1, as the difference of total energies with and without a core hole, corrected on a surface for the hole's periodic images. Each functional takes the same structure, which r²SCAN+rVV10 in our DFT code relaxed, mostly from a learned potential's proposal. Each element's binding energies are tied to one measured line, so the functionals' agreement on their size shows little, and it's their changes between members that test them. The runs have a frozen core, and on our test molecules r²SCAN's 2p shifts of Al, Si, P and S were on average 6 to 7% larger than all-electron PySCF's, by up to 0.6 eV, and some metals' were off by as large a share or more. A small shift whose initial- and final-state parts nearly cancel can be off by a larger one. A member with unlike atoms of an element gives the sort that its note names. Unless the quantity names an element, that atom can be of another element from one member to the next, as the one that binds comes first. Outside metals each face has its own zero, its vacuum level, so a change of binding energy between faces includes that of their potentials, and spectra wouldn't show it as it stands. Members can differ in their site and coverage, and their own records have the known errors."], "members": [{"member": "H2O", "note": "1s of O in H2O, bonded to 2 H, and to Hf of the surface; counted from free H2O's O bonded to 2 H; its sort is unchecked against measurements", "r²SCAN": 0.15, "HSE06": 0.19, "PBEsol": 0.03}, {"member": "MeOH", "note": "1s of O in MeOH, bonded to H and C, and to Hf of the surface; counted from free MeOH's O bonded to H and C; its sort is unchecked against measurements", "r²SCAN": 0.29, "HSE06": 0.33, "PBEsol": 0.2}, {"member": "EtOH", "note": "1s of O in EtOH, bonded to H and C, and to Hf of the surface; counted from free EtOH's O bonded to H and C; its sort is unchecked against measurements", "r²SCAN": 0.36, "HSE06": 0.41, "PBEsol": 0.28}, {"member": "iPrOH", "note": "1s of O in iPrOH, bonded to H and C, and to Hf of the surface; counted from free iPrOH's O bonded to H and C; its sort is unchecked against measurements", "r²SCAN": 0.37, "HSE06": 0.42, "PBEsol": 0.29}], "agreement": {"margin": 0.1, "all methods": {"on_each_member's_sign": {"agree": 3, "disagree": 0, "too_close_to_tell": 1}, "on_each_pair's_order": {"agree": 3, "disagree": 0, "too_close_to_tell": 3}}, "HSE06 against r²SCAN": {"on_each_member's_sign": {"agree": 4, "disagree": 0}, "on_each_pair's_order": {"agree": 3, "disagree": 0, "too_close_to_tell": 3}, "mean_difference": 0.045, "mean_absolute_difference_as_percent_of_the_mean_size": 15.4, "mean_absolute_difference_in_changes_between_members_as_percent_of_their_mean_size": 5.5}, "PBEsol against r²SCAN": {"on_each_member's_sign": {"agree": 3, "disagree": 0, "too_close_to_tell": 1}, "on_each_pair's_order": {"agree": 3, "disagree": 0, "too_close_to_tell": 3}, "mean_difference": -0.0925, "mean_absolute_difference_as_percent_of_the_mean_size": 31.6, "mean_absolute_difference_in_changes_between_members_as_percent_of_their_mean_size": 17.8}}}, {"quantity": "shift from the substrate's own line, of a surface atom that the species has changed, in eV", "methods_and_checks": ["Plane-wave PAW DFT in VASP 6.6.1, as the difference of total energies with and without a core hole, corrected on a surface for the hole's periodic images. Each functional takes the same structure, which r²SCAN+rVV10 in our DFT code relaxed, mostly from a learned potential's proposal. Each element's binding energies are tied to one measured line, so the functionals' agreement on their size shows little, and it's their changes between members that test them. The runs have a frozen core, and on our test molecules r²SCAN's 2p shifts of Al, Si, P and S were on average 6 to 7% larger than all-electron PySCF's, by up to 0.6 eV, and some metals' were off by as large a share or more. A small shift whose initial- and final-state parts nearly cancel can be off by a larger one. A member with unlike atoms of an element gives the sort that its note names. Unless the quantity names an element, that atom can be of another element from one member to the next, as the one that binds comes first. Outside metals each face has its own zero, its vacuum level, so a change of binding energy between faces includes that of their potentials, and spectra wouldn't show it as it stands. Members can differ in their site and coverage, and their own records have the known errors."], "members": [{"member": "H2O", "note": "4f7/2 of surface Hf bonded to 4 O and 2 F, and to O of the species; its sort is unchecked against measurements", "r²SCAN": 0.2, "HSE06": 0.2, "PBEsol": 0.2}, {"member": "MeOH", "note": "4f7/2 of surface Hf bonded to 4 O and 2 F, and to O of the species; its sort is unchecked against measurements", "r²SCAN": 0.15, "HSE06": 0.16, "PBEsol": 0.15}, {"member": "EtOH", "note": "4f7/2 of surface Hf bonded to 4 O and 2 F, and to O of the species; its sort is unchecked against measurements", "r²SCAN": 0.12, "HSE06": 0.14, "PBEsol": 0.12}, {"member": "iPrOH", "note": "4f7/2 of surface Hf bonded to 4 O and 2 F, and to O of the species; its sort is unchecked against measurements", "r²SCAN": 0.13, "HSE06": 0.14, "PBEsol": 0.13}], "agreement": {"margin": 0.1, "all methods": {"on_each_member's_sign": {"agree": 4, "disagree": 0}, "on_each_pair's_order": {"agree": 0, "disagree": 0, "too_close_to_tell": 6}}, "HSE06 against r²SCAN": {"on_each_member's_sign": {"agree": 4, "disagree": 0}, "on_each_pair's_order": {"agree": 0, "disagree": 0, "too_close_to_tell": 6}, "mean_difference": 0.01, "mean_absolute_difference_as_percent_of_the_mean_size": 6.7, "mean_absolute_difference_in_changes_between_members_as_percent_of_their_mean_size": null}, "PBEsol against r²SCAN": {"on_each_member's_sign": {"agree": 4, "disagree": 0}, "on_each_pair's_order": {"agree": 0, "disagree": 0, "too_close_to_tell": 6}, "mean_difference": 0.0, "mean_absolute_difference_as_percent_of_the_mean_size": 0.0, "mean_absolute_difference_in_changes_between_members_as_percent_of_their_mean_size": null}}}, {"quantity": "C 1s binding energy from the clean face's vacuum level, in eV", "methods_and_checks": ["Plane-wave PAW DFT in VASP 6.6.1, as the difference of total energies with and without a core hole, corrected on a surface for the hole's periodic images. Each functional takes the same structure, which r²SCAN+rVV10 in our DFT code relaxed, mostly from a learned potential's proposal. Each element's binding energies are tied to one measured line, so the functionals' agreement on their size shows little, and it's their changes between members that test them. The runs have a frozen core, and on our test molecules r²SCAN's 2p shifts of Al, Si, P and S were on average 6 to 7% larger than all-electron PySCF's, by up to 0.6 eV, and some metals' were off by as large a share or more. A small shift whose initial- and final-state parts nearly cancel can be off by a larger one. A member with unlike atoms of an element gives the sort that its note names. Unless the quantity names an element, that atom can be of another element from one member to the next, as the one that binds comes first. Outside metals each face has its own zero, its vacuum level, so a change of binding energy between faces includes that of their potentials, and spectra wouldn't show it as it stands. Members can differ in their site and coverage, and their own records have the known errors."], "members": [{"member": "MeOH", "note": "1s of C in MeOH, bonded to 3 H and O; its sort is unchecked against measurements", "r²SCAN": 292.48, "HSE06": 292.54, "PBEsol": 292.35}, {"member": "EtOH", "note": "1s of C in EtOH, bonded to 2 H, O and C; its sort is unchecked against measurements", "r²SCAN": 292.39, "HSE06": 292.47, "PBEsol": 292.31}, {"member": "iPrOH", "note": "1s of C in iPrOH, bonded to H, O and 2 C; its sort is unchecked against measurements", "r²SCAN": 292.38, "HSE06": 292.49, "PBEsol": 292.35}], "agreement": {"margin": 0.1, "all methods": {"on_each_member's_sign": {"agree": 3, "disagree": 0}, "on_each_pair's_order": {"agree": 0, "disagree": 0, "too_close_to_tell": 3}}, "HSE06 against r²SCAN": {"on_each_member's_sign": {"agree": 3, "disagree": 0}, "on_each_pair's_order": {"agree": 0, "disagree": 0, "too_close_to_tell": 3}, "mean_difference": 0.0833, "mean_absolute_difference_as_percent_of_the_mean_size": 0.0, "mean_absolute_difference_in_changes_between_members_as_percent_of_their_mean_size": null}, "PBEsol against r²SCAN": {"on_each_member's_sign": {"agree": 3, "disagree": 0}, "on_each_pair's_order": {"agree": 0, "disagree": 0, "too_close_to_tell": 3}, "mean_difference": -0.08, "mean_absolute_difference_as_percent_of_the_mean_size": 0.0, "mean_absolute_difference_in_changes_between_members_as_percent_of_their_mean_size": null}}}]}